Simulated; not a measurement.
{"formula": "La2Ir4SnGe3", "space_group": "P-4m2", "property": "relaxed structure and formation energy", "method": {"name": "r²SCAN", "program": "our DFT code", "known_error": "On alloys and other crystals with few anions or none in our tests, it missed measured formation enthalpies by 0.05 eV per atom and volumes by 1.5% on average. Its competing phases and elements may have used any of our builds. Put on one zero, their energies agreed within 0.13 meV per atom in nine of ten, but about one magnetic run in fifty ended in another state."}, "notes": ["A learned potential took the relaxation's first steps, and DFT finished it. No distortion of lower symmetry was looked for, except any that an order of spins or orbitals brings, so the crystal may be unstable against one.", "The values with spin–orbit coupling rest on a further run, with no atom moved. All the others leave it out. In our tests on six compounds, our DFT code and VASP differed by 0.01 eV per atom on average in the coupling's effect on the formation energy.", "The hull is built from a list of measured and predicted phases of these elements, in the same method. Most of those were relaxed by a learned potential and then loosely by DFT, which in a few left the potential's cell as it was.", "In our tests the cohesive energies of 22 transition metals missed by 0.4 eV per atom on average, and a compound carries its elements' errors in proportion.", "The states at the Fermi level are averaged over about 0.1 eV.", "A label such as Ir1 counts that element's sites, in the structure's order.", "The formation energy is relative to double hcp La, fcc Ir, grey Sn and diamond Ge.", "Our list of phases has no other structure of this formula, so none was compared.", "r²SCAN puts grey tin, the reference for Sn, about 0.1 eV per atom too far below white tin, the metal (against the real difference in Mehl et al., arXiv:2010.07168). So a metal's formation energy can be about 0.1 eV too high for each Sn atom, as our fit to measured intermetallics also finds, with a wide scatter. That changes its energy above the hull only where elemental Sn is a competing phase."], "structure": {"cell": {"a": 4.305, "c": 10.477}, "sites": [["La", "2g", 0, 0.5, 0.2471], ["Ir", "1a", 0, 0, 0], ["Ir", "1b", 0.5, 0.5, 0], ["Ir", "2g", 0, 0.5, 0.641], ["Sn", "1c", 0.5, 0.5, 0.5], ["Ge", "1d", 0, 0, 0.5], ["Ge", "2g", 0, 0.5, 0.875]], "relaxed_in": "r²SCAN", "before_relaxation": {"source": "a calculated one from the Alexandria database", "space_group": "P-4m2", "cell": {"a": 4.336, "c": 10.53}, "sites": [["La", "2g", 0, 0.5, 0.247], ["Ir", "1a", 0, 0, 0], ["Ir", "1b", 0.5, 0.5, 0], ["Ir", "2g", 0, 0.5, 0.6401], ["Sn", "1c", 0.5, 0.5, 0.5], ["Ge", "1d", 0, 0, 0.5], ["Ge", "2g", 0, 0.5, 0.8741]]}}, "values": {"formation_energy_eV_per_atom": -0.809, "energy_above_hull_meV_per_atom": 23, "cohesive_energy_eV_per_atom": 5.93, "band_gap_eV": 0.0, "states_at_fermi_level_per_eV_per_atom": 0.46, "unenhanced_sommerfeld_coefficient_mJ_per_K2_per_mol_of_atoms": 1.09, "density_g_per_cm3": 11.83, "volume_Å3_per_atom": 19.41, "magnetic_order": "none", "formation_energy_with_spin_orbit_eV_per_atom": -0.796, "band_gap_with_spin_orbit_eV": 0.0, "states_at_fermi_level_with_spin_orbit_per_eV_per_atom": 0.45, "dimensions_of_bonding": 3, "is_polar": false, "nearest_neighbours_Å": {"Ir–Ge": 2.45, "Ir–Sn": 2.61, "La–Ir": 3.26}, "neighbours": {"La": "8 Ir (4 at 3.26 and 4 at 3.37 Å), 6 Ge (4 at 3.30 and 2 at 3.41 Å) and 2 Sn at 3.41 Å [1 more Ge at 3.90 Å]", "Ir1 and Ir2": "4 Ge at 2.52 Å, 4 Ir at 3.04 Å and 4 La at 3.37 Å", "Ir3": "3 Ge (1 at 2.45 and 2 at 2.61 Å), 2 Sn at 2.61 Å and 4 La at 3.26 Å", "Sn": "4 Ir at 2.61 Å, 4 Ge at 3.04 Å and 4 La at 3.41 Å [distorted cuboctahedron]", "Ge1": "4 Ir at 2.61 Å, 4 Sn at 3.04 Å and 4 La at 3.41 Å [distorted cuboctahedron]", "Ge2": "5 Ir (1 at 2.45 and 4 at 2.52 Å) and 4 La at 3.30 Å [1 more La at 3.90 Å]"}, "lowest_mixture_of_other_formulas": [{"formula": "LaIr2Ge2", "space_group": "P4/nmm", "share_of_atoms": 0.5, "formation_energy_eV_per_atom": -0.869, "structure_is_from": "the Materials Project"}, {"formula": "LaIr2SnGe", "space_group": "P4/nmm", "share_of_atoms": 0.5, "formation_energy_eV_per_atom": -0.794, "structure_is_from": "our own calculations"}], "energy_above_that_mixture_meV_per_atom": 23}, "notes_on_the_results": {"notes": ["No lower state came from starting with parallel or opposed spins."]}, "run_times": {"relaxation_and_ground_state": ["The learned potential PET-MAD, first guess at the structure, which DFT may not use (10 atoms): 11 s on 4 vCPUs (Intel Xeon).", "Our DFT code, r²SCAN single point, 8 runs (10 atoms): from 13 s (192 k-points, light settings) to 43 s (192 k-points, spin-polarised, light settings) on 4 vCPUs (AMD EPYC), summing to 3.1 min.", "Our DFT code, r²SCAN single point, 4 runs (20 atoms, spin-polarised, light settings): from 17 s (98 k-points) to 34 s (96 k-points) on 16 vCPUs (AMD EPYC), summing to 95 s.", "Our DFT code, r²SCAN relaxation (10 atoms, 196 k-points, 5 steps): 30 s on 4 vCPUs (AMD EPYC).", "Our DFT code, r²SCAN single point with band energies (10 atoms, 256 k-points, bands at 115 k-points): 13 s on 16 vCPUs (AMD EPYC).", "Our DFT code, r²SCAN single point with density of states (10 atoms, 147 k-points, 1,176-point k-mesh for the density of states): 13 s on 16 vCPUs (AMD EPYC).", "Our DFT code, r²SCAN+SOC single point with density of states (10 atoms, 147 k-points, 1,176-point k-mesh for the density of states): 41 s on 16 vCPUs (AMD EPYC).", "Together these used 58 vCPU-minutes."]}}